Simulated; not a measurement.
{"subject": "Diffusion of one Pt adatom on Ir(110)", "series": ["Adatoms on Ir(110), in which the adatom changes", "Pt adatoms on metals' fcc (110) faces, in which the substrate's metal changes"], "substrate": "The cell has Ir₈₄ and one adatom, in 10.83 × 11.49 Å at 90°, and is 23.6 Å high. It was cut from the fcc crystal (a = 3.830 Å in PBEsol), with close-packed rows along x, and its lowest 36 atoms are held. The clean slab was relaxed in each semilocal method, also from one random shake, which found nothing lower by over 0.02 eV. No other reconstruction was tried, whatever the real face does.", "method": {"PBEsol": "Plane-wave PAW in the DFT code, with a cutoff of 420 eV (the middle of a smooth one), 3 × 3 k-points centred on Γ, Gaussian smearing of 0.15 eV extrapolated to zero, and a dipole correction. Sites and saddles were run without spin, unless a test of each found a lower magnetic state. Each site and saddle is converged to 0.03 eV/Å on DFT's own forces, and each saddle's DFT curvature along its path is negative or nearly zero, unless a doubt says otherwise. Forces had an SCF tolerance of 1e-6 eV an atom, which is looser than the default. Each energy had the default, and the program's search for lower electronic states. In a magnetic slab that search keeps the order of the slab's moments.", "r²SCAN+rVV10": "Converged in the same way at its own lattice constant (+0.1%), with a cutoff of 570 eV. Its points began at PBEsol's, and it had no search of its own for other sites or paths.", "RPBE": "Converged in the same way at its own lattice constant (+1.5%), with a cutoff of 420 eV. Its points began at PBEsol's, and it had no search of its own for other sites or paths.", "search": "The learned potential PET-MAD-S v1.6.0 and then PET-OMAD-S v1.0.0, corrected to this case's 31 PBEsol points, proposed the structures. From 9 unlike places it found 1 site and traced 2 paths between sites, and 2 exchanges with one surface atom, of which DFT followed the lowest if it came within about 0.6 eV of the hops. Every energy here is DFT's, but which sites a saddle joins, and the stability of each point in other directions, rest on that corrected potential.", "left_out": "The energies have no zero-point or thermal part, and no spin–orbit coupling. The cell is neutral, and the surface has no defects but those named."}, "known_errors": ["Against 87 measured barriers on flat faces, mostly of metals, r²SCAN+rVV10's median error is 26% (0.08 eV), more often too high than too low, which misses our mark of 20%. Between cases that share an adatom or a substrate and differ by over 0.1 eV, it has the right order in 169 of 186 pairs, with a mean error of 47% of the mean difference. The measurements have errors too, and those of different laboratories sometimes differ severalfold. On the 67 that all three have, the median errors are 25% in r²SCAN+rVV10, 26% in PBEsol and 19% in RPBE.", "Against 26 measured adsorption energies of metal atoms, nearly all on metals, r²SCAN+rVV10's median error is 26% (0.53 eV; always guessing the measured median gives 15%), and it binds too strongly in 21. That misses our mark of 10%.", "A harder search from other starts, begun on another potential, was made for 24 random cases of this sort. It changed none of 31 barriers by over 0.03 eV, and 2 more had a value in only one of the searches. Rearranged structures are only met by chance, and it met one over 0.1 eV below the usual search's lowest in 1 of those cases. In one its lowest site was 1.6 eV (20%) higher.", "In 15 random cases on flat metals, two more layers with a finer k-mesh and more vacuum changed barriers by a mean of 0.01 eV (2% of their mean size) and at most 0.03 eV, and adsorption energies by a mean of 0.04 eV (1% or less of their mean size) and at most 0.14 eV. In 1 case the larger cell gave no barrier. In one more the two cells' lowest sites were unlike structures, 2.8 eV apart.", "In 11 random cases on flat metals, a wider cell changed barriers by a mean of 0.01 eV (3% of their mean size) and at most 0.07 eV, and adsorption energies by a mean of 0.04 eV (1% of their mean size) and at most 0.11 eV. In one more the two cells' lowest sites were unlike structures, 1.1 eV apart."], "meanings": "An adsorption energy is from the clean slab and the free atom, and is negative where the atom binds. A barrier for hopping is the highest saddle on the lowest route that was found from the adatom's lowest site to a copy of it, less that site's energy. A structure counts as rearranged, and not as a site, if an atom of the slab has left its place, or if the adatom lies over 2 Å below where it would touch the slab from above (by covalent radii). In an exchange the adatom takes a surface atom's place, and that atom becomes the adatom. Its barrier also counts from the lowest site.", "doubts": ["Some of these results are doubtful; see the notes after them."], "energies_eV": {"barrier for hopping, in the easiest direction": {"PBEsol": 0.974, "r²SCAN+rVV10": 0.892, "RPBE": 0.764}, "barrier for hopping, in any other direction": {"PBEsol": 1.529, "r²SCAN+rVV10": 1.445, "RPBE": 1.139}, "barrier for exchange with a surface atom": {"PBEsol": 1.281, "r²SCAN+rVV10": 1.188, "RPBE": 1.147}, "adsorption energy": {"PBEsol": -6.629, "r²SCAN+rVV10": -6.323, "RPBE": -5.177}}, "agreement_between_methods": ["The barrier for hopping spans 0.210 eV among these 3 methods, or 24% of their mean size.", "The adsorption energy spans 1.452 eV among these 3 methods, or 24% of their mean size.", "Of the easiest hop and exchange, the easiest hop is lower in PBEsol, r²SCAN+rVV10 and RPBE.", "They agree on the sign of each energy that more than one of them gives."], "rates_per_second": {"about": "At 25, 100, 250 and 400 °C, for crossing one copy of that saddle from the site that its barrier counts from, by transition-state theory with no tunnelling or recrossing. Every method takes PBEsol's prefactors, which treat the adatom alone, on a held slab, as a quantum harmonic oscillator. The prefactors haven't been checked against measurements, and an error of 0.1 eV in a barrier changes a rate 49-fold at 25 °C and 5.6-fold at 400 °C.", "hopping, in the easiest direction": {"prefactor": "1.5e12, 1.5e12, 1.5e12, 1.5e12 (from vibrations of 1.7, 3.0 and 4.3 THz at the site, and 3.7 and 3.8 THz across the saddle)", "PBEsol": "5.2e-5, 1.1e-1, 6.3e2, 7.7e4", "r²SCAN+rVV10": "1.3e-3, 1.4e0, 3.9e3, 3.2e5", "RPBE": "1.8e-1, 7.3e1, 6.6e4, 2.9e6", "fastest_over_slowest": "3.5e3, 6.9e2, 1.1e2, 37"}, "hopping, in any other direction": {"prefactor": "1.6e12, 1.6e12, 1.6e12, 1.6e12 (from vibrations of 1.7, 3.0 and 4.3 THz at the site, and 2.9 and 4.6 THz across the saddle)", "PBEsol": "2.3e-14, 3.5e-9, 2.9e-3, 5.6e0", "r²SCAN+rVV10": "5.9e-13, 4.8e-8, 1.9e-2, 2.4e1", "RPBE": "8.8e-8, 6.5e-4, 1.7e1, 4.7e3", "fastest_over_slowest": "3.9e6, 1.9e5, 5.7e3, 8.3e2"}, "exchange with a surface atom": {"prefactor": "1.5e12, 1.5e12, 1.5e12, 1.5e12 (assumed to be that for hopping in the easiest direction, so these rates may be tenfold off or more)", "PBEsol": "3.4e-10, 7.6e-6, 6.9e-1, 3.9e2", "r²SCAN+rVV10": "1.3e-8, 1.4e-4, 5.4e0, 1.9e3", "RPBE": "6.2e-8, 4.9e-4, 1.3e1, 3.9e3", "fastest_over_slowest": "1.8e2, 65, 20, 10"}}, "routes_in_PBEsol": {"barrier for hopping, in the easiest direction": "The route runs along the close-packed rows. On the corrected potential the route has 1 move, of 2.7 Å, and advances by (-2.7, 0.0) Å.", "barrier for hopping, in any other direction": "The route runs across the close-packed rows. On the corrected potential the route has 1 move, of 3.8 Å, and advances by (0.0, 3.8) Å.", "barrier for exchange with a surface atom": "On the corrected potential the Ir atom that is pushed out ends 4.8 Å from where the adatom was, across the close-packed rows."}, "sites_and_saddles_in_PBEsol": {"lowest site": {"place": "a hollow of the trough", "nearest_neighbours_A": "1 Ir at 2.58, 4 Ir at 2.67", "height_over_the_clean_slab's_outermost_atom_A": 1.31, "most_displaced_atom_of_the_slab": "Ir, by 0.09 Å", "adatom's_Bader_charge_e": -0.23, "adatom's_Hirshfeld_moment_muB": 0.0, "change_in_the_work_function_eV": 0.0, "atoms_around_the_adatom_A": "Pt 0.00 0.00 0.00; Ir 0.00 0.00 -2.58; Ir 1.36 -1.90 -1.28; Ir -1.36 -1.90 -1.28; Ir -1.36 1.90 -1.28; Ir 1.36 1.90 -1.28; Ir 2.73 0.00 -2.51; Ir -2.73 0.00 -2.51"}, "saddle of the hop in the easiest direction": {"energy_over_the_lowest_site_eV": 0.974, "place": "a long bridge, in the trough", "nearest_neighbours_A": "2 Ir at 2.47", "height_over_the_clean_slab's_outermost_atom_A": 1.56, "most_displaced_atom_of_the_slab": "Ir, by 0.06 Å", "adatom's_Bader_charge_e": -0.18, "adatom's_Hirshfeld_moment_muB": 0.0, "change_in_the_work_function_eV": -0.05, "adatom's_rough_share_of_the_motion_along_the_path": 0.96, "atoms_around_the_adatom_A": "Pt 0.00 0.00 0.00; Ir 0.00 1.93 -1.54; Ir 0.00 -1.93 -1.54; Ir -1.37 0.00 -2.79; Ir 1.37 0.00 -2.79; Ir -2.73 -1.91 -1.55; Ir -2.73 1.91 -1.55; Ir 2.73 1.91 -1.55; Ir 2.73 -1.91 -1.55"}, "saddle of the hop in another direction": {"energy_over_the_lowest_site_eV": 1.529, "place": "a short bridge, on a row", "nearest_neighbours_A": "2 Ir at 2.43", "height_over_the_clean_slab's_outermost_atom_A": 2.01, "most_displaced_atom_of_the_slab": "Ir, by 0.13 Å", "adatom's_Bader_charge_e": -0.21, "adatom's_Hirshfeld_moment_muB": 0.0, "change_in_the_work_function_eV": -0.16, "adatom's_rough_share_of_the_motion_along_the_path": 0.99, "atoms_around_the_adatom_A": "Pt 0.00 0.00 0.00; Ir -1.46 -0.04 -1.94; Ir 1.46 -0.04 -1.94; Ir 0.00 1.87 -3.20; Ir 0.00 -1.94 -3.20; Ir -1.35 3.79 -2.01; Ir 1.35 3.79 -2.01"}, "saddle of the exchange": {"energy_over_the_lowest_site_eV": 1.281, "nearest_neighbours_A": "1 Ir at 2.50, 1 Ir at 2.52, 1 Ir at 2.65, 1 Ir at 2.68", "height_over_the_clean_slab's_outermost_atom_A": 1.03, "most_displaced_atom_of_the_slab": "Ir, by 1.06 Å, with its neighbours 1 Ir at 2.50, 1 Pt at 2.52, 1 Ir at 2.56, 1 Ir at 2.69, 1 Ir at 2.90 Å", "adatom's_Bader_charge_e": -0.23, "adatom's_Hirshfeld_moment_muB": 0.0, "change_in_the_work_function_eV": 0.1, "adatom's_rough_share_of_the_motion_along_the_path": 0.27, "atoms_around_the_adatom_A": "Pt 0.00 0.00 0.00; Ir 0.71 0.49 -2.34; Ir -0.81 -2.34 -0.45; Ir -0.67 2.36 -1.01; Ir 2.02 -1.46 -0.99; Ir -2.01 0.45 -2.21; Ir 2.03 2.35 -1.00; Ir -3.32 -1.53 -1.01; Ir -0.67 -1.45 -3.61; Ir 3.41 0.46 -2.19; Ir 0.70 -3.35 -2.25"}, "end of the exchange": {"nearest_neighbours_A": "1 Ir at 2.68, 1 Ir at 2.70, 1 Ir at 2.71, 1 Ir at 2.72, 1 Ir at 2.73, 2 Ir at 2.74, 1 Ir at 2.76", "height_over_the_clean_slab's_outermost_atom_A": 0.13, "most_displaced_atom_of_the_slab": "Ir, by 2.76 Å, with its neighbours 1 Ir at 2.51, 1 Ir at 2.53, 1 Ir at 2.56, 1 Ir at 2.66, 1 Pt at 2.71 Å", "place": "in the place of the atom that it pushed out", "adatom's_Bader_charge_e": -0.19, "adatom's_Hirshfeld_moment_muB": 0.0, "change_in_the_work_function_eV": -0.03, "atoms_around_the_adatom_A": "Pt 0.00 0.00 0.00; Ir 1.32 1.93 -1.30; Ir 1.36 -1.90 -1.35; Ir -1.53 -1.93 1.13; Ir 2.72 0.03 -0.12; Ir -1.40 1.94 -1.31; Ir -0.03 0.02 -2.74; Ir -1.39 -1.91 -1.40; Ir -2.76 -0.04 -0.07; Ir -0.01 -3.75 -0.08; Ir 2.67 0.03 -2.73; Ir -0.04 3.85 -0.13; Ir -2.74 0.03 -2.74"}}, "clean_surface": {"work_function_eV": {"PBEsol": 5.07, "r²SCAN+rVV10": 5.05, "RPBE": 4.83}, "top_layer's_d_band_centre_from_the_Fermi_level_eV": {"PBEsol": {"Ir": -2.09}}, "largest_Hirshfeld_moment_of_an_atom_muB": {"PBEsol": 0.0, "r²SCAN+rVV10": 0.41, "RPBE": 0.0}}, "free_atom": {"moment_muB": {"PBEsol": 2.0, "r²SCAN+rVV10": 2.0, "RPBE": 2.0}, "has_fractional_occupations_in": ["PBEsol"]}, "notes_on_the_results": {"doubts": ["For the lowest site, saddle of the hop in the easiest direction, saddle of the hop in another direction, saddle of the exchange and clean slab, the program warned in r²SCAN+rVV10 that it couldn't confirm the electronic state as the lowest.", "The clean slab is magnetic in r²SCAN+rVV10 (up to 0.41 μB on an atom), but not in PBEsol and RPBE. That magnetism may be an error of the functional, which its values then carry."]}, "run_times": ["r²SCAN+rVV10 relaxation of a bulk metal in the DFT code (1 atoms): 12 s on 8 vCPUs (AMD EPYC).", "r²SCAN+rVV10 relaxation of a clean slab (84 atoms): 2,723 s on 16 vCPUs (AMD EPYC).", "PBEsol relaxation of a bulk metal in the DFT code (1 atoms): 8 s on 8 vCPUs (AMD EPYC).", "PBEsol relaxation of a clean slab, 2 runs (84 atoms): 101 to 340 s each on 16 vCPUs (AMD EPYC).", "search for sites and paths on the learned potential PET-MAD-S v1.6.0 (85 atoms): 114 s on 8 vCPUs (Intel Xeon).", "PBEsol single points that steer the search in the DFT code, 5 runs (85 atoms): 14 to 19 s each on one H100.", "search for sites and paths on the learned potential PET-OMAD-S v1.0.0, corrected to the DFT points so far, 3 runs (85 atoms): 119 to 202 s each on 8 vCPUs (Intel Xeon).", "PBEsol points that settle a minimum, and its search for lower states, in the DFT code, 2 runs (85 atoms): 33 to 39 s each on one H100.", "PBEsol points that settle a saddle, and its search for lower states, in the DFT code, 5 runs (85 atoms): 39 to 64 s each on one H100.", "PBEsol single point of a clean slab, with the search for lower states, in the DFT code (84 atoms): 331 s on 16 vCPUs (AMD EPYC).", "PBEsol states of a free atom in the DFT code (1 atoms): 16 s on 8 vCPUs (AMD EPYC).", "PBEsol single points for the adatom's vibrations in the DFT code, 3 runs (85 atoms): 23 to 31 s each on one H100.", "r²SCAN+rVV10 single point of a clean slab, with the search for lower states, in the DFT code (84 atoms): 2,561 s on 16 vCPUs (AMD EPYC).", "r²SCAN+rVV10 states of a free atom in the DFT code (1 atoms): 323 s on 8 vCPUs (AMD EPYC).", "r²SCAN+rVV10 points that settle a minimum, and its search for lower states, in the DFT code (85 atoms): 122 s on one H100.", "r²SCAN+rVV10 points that settle a saddle, and its search for lower states, in the DFT code, 4 runs (85 atoms): 136 to 158 s each on one H100.", "RPBE relaxation of a bulk metal in the DFT code (1 atoms): 9 s on 8 vCPUs (AMD EPYC).", "RPBE relaxation of a clean slab, 2 runs (84 atoms): 121 to 388 s each on 16 vCPUs (AMD EPYC).", "RPBE single point of a clean slab, with the search for lower states, in the DFT code (84 atoms): 353 s on 16 vCPUs (AMD EPYC).", "RPBE states of a free atom in the DFT code (1 atoms): 24 s on 8 vCPUs (AMD EPYC).", "RPBE points that settle a minimum, and its search for lower states, in the DFT code (85 atoms): 33 s on one H100.", "RPBE points that settle a saddle, and its search for lower states, in the DFT code, 4 runs (85 atoms): 40 to 65 s each on one H100."]}